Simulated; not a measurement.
{"formula": "CsH4F5", "space_group": "I4_1/a", "property": "electric field gradients and quadrupole couplings", "method": {"name": "r²SCAN", "program": "dft", "known_error": "In our tests on 74 crystals, 83 quadrupole couplings of various elements lay typically 10% from the measured ones, and within 25% four times in five, though small ones can be far off."}, "notes": ["The gradients are for atoms at rest. Vzz is the tensor's principal value of largest size. A coupling is the size of eQVzz/h, for the isotope's tabulated quadrupole moment Q (Stone, IAEA, INDC(NDS)-0833, 2021). A site's number counts its element's sites in the structure's order.", "Our tests had no ²H.", "The remaining notes are on the crystal's structure and ground state.", "The gap of a halide in r²SCAN is typically 25 to 35% too narrow, by our tests."], "structure": {"origin_choice": 2, "cell": {"a": 6.683, "c": 13.877}, "sites": [["Cs", "4a", 0, 0.25, 0.125], ["H", "16f", 0.1196, 0.1159, 0.6869], ["F", "4b", 0, 0.25, 0.625], ["F", "16f", 0.1972, 0.0238, 0.7256]], "relaxed_in": "r²SCAN", "starting_structure": "a guess, made by putting other elements into another crystal's structure, and relaxing or resizing it with learned potentials"}, "values": {"sites": {"Cs": {"Vzz_1e21_V_per_m2": 0.87, "asymmetry": 0.0, "Vzz_axis": "along c", "isotope": "133Cs", "quadrupole_coupling_size_MHz": 0.072, "highest_NQR_line_MHz": 0.015}, "H": {"Vzz_1e21_V_per_m2": 2.91, "asymmetry": 0.01, "isotope": "2H", "quadrupole_coupling_size_MHz": 0.201, "highest_NQR_line_MHz": 0.151}, "F1": {"Vzz_1e21_V_per_m2": 0.23, "asymmetry": 0.0}, "F2": {"Vzz_1e21_V_per_m2": 19.8, "asymmetry": 0.02}}}, "ground_state": {"method": "r²SCAN", "program": "dft", "energy_above_hull_meV_per_atom": 0, "magnetic_order": "none"}, "run_times": {"this_property": ["r²SCAN single point with electric field gradients (20 atoms, 128 k-points): 7 s on 4 vCPUs (AMD EPYC)."]}}